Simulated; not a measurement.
{"formula": "PdAuGa4", "space_group": "P4/mmm", "property": "orbital make-up of the electronic states", "method": {"name": "r²SCAN, with Löwdin's projections of the states", "program": "our DFT code", "known_error": "In our tests on 61 crystals, our DFT code and VASP agreed within 0.05 eV on a centre and 1 point on a share nine times in ten, but another choice of orbitals often changes a share by 10 to 60% of itself, and typically moves a centre by 0.1 eV, or by 0.3 for an early metal's d and 0.7 for a metal's p."}, "notes": ["Our DFT code projects the states on free atoms' orbitals, made orthogonal by Löwdin's method, and our own script averages over energy, so counts and shares are approximate.", "A shell's centre is the mean energy of the middle 80% of its filled states, over all its element's atoms, and its marks are the means around their 10% and 90% points. Its count includes its share of the bonds, so a formally empty shell has one too.", "Energies are from the Fermi level, and states are counted down to −12 eV, or −17 for Ga 4s and Ga 4p. A shell may have gaps between its marks, so its centre is a mean and needn't be a level. Weight in a distant band can pull a mark far out, and the centre too.", "Densities of states are of both spins, and are converged to about 5%, except beside narrow peaks and in dips. Those at the Fermi level are averaged over about 0.1 eV, so beside a steep edge they take in its tail.", "The rest of the states lies in shells that aren't named, such as most elements' outer s, or in no orbital, as between the atoms. Most metals' empty p shells aren't projected on, so their neighbours' counts and shares take in part of that weight.", "These states are calculated without spin–orbit coupling, which would split Au 5d."], "values": {"filled_shells": {"Pd 4d": {"electrons_per_atom": 9.2, "centre_eV": -4.0, "lower_mark_eV": -5.7, "upper_mark_eV": -2.4}, "Au 5d": {"electrons_per_atom": 9.5, "centre_eV": -5.68, "lower_mark_eV": -7.1, "upper_mark_eV": -4.1}, "Ga 4s": {"electrons_per_atom": 1.2, "centre_eV": -6.43, "lower_mark_eV": -9.5, "upper_mark_eV": -1.4}, "Ga 4p": {"electrons_per_atom": 2.0, "centre_eV": -3.76, "lower_mark_eV": -8.3, "upper_mark_eV": -0.6}}, "states_at_the_fermi_level_per_eV_per_atom": 0.35, "mean_states_per_eV_per_atom_in_ranges_from_the_fermi_level": {"−1.5 to 0 eV": 0.38, "−0.3 to 0 eV": 0.34, "0 to 0.3 eV": 0.33, "0 to 1.5 eV": 0.29}, "shares_at_the_fermi_level_percent": {"Ga 4p": 62, "Ga 4s": 20, "Pd 4d": 8, "Au 5d": 4, "the rest": 6}, "states_at_the_fermi_level_per_eV_per_atom_of_its_element": {"Pd 4d": 0.16, "Au 5d": 0.089, "Ga 4s": 0.11, "Ga 4p": 0.32}}, "structure": {"cell": {"a": 4.228, "c": 6.055}, "sites": [["Pd", "1a", 0, 0, 0], ["Au", "1d", 0.5, 0.5, 0.5], ["Ga", "4i", 0, 0.5, 0.2383]], "relaxed_in": "r²SCAN", "starting_structure": "a calculated one from the Alexandria database"}, "ground_state": {"method": "r²SCAN", "program": "our DFT code", "energy_above_hull_meV_per_atom": 3, "magnetic_order": "none"}, "notes_on_the_results": {"notes": ["Within 1.5 eV of the Fermi level the density of states, per eV and atom and averaged over about 0.1 eV, is highest (0.45) at the lower end of that range. Within 1.5 eV of the Fermi level it is lowest (0.26) at +0.45 eV."]}, "run_times": {"this_property": ["Our DFT code, r²SCAN single point with density of states (6 atoms, 486 k-points, 2,816-point k-mesh for the density of states): 32 s on 4 vCPUs (AMD EPYC)."]}}